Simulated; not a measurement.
{"formula": "ThS", "space_group": "Fm-3m", "property": "relaxed structure and ground state", "method": {"name": "MS2", "program": "VASP 6.6.1", "in_general": "The crystal is relaxed with density functional theory in VASP, a plane-wave PAW code, using MS2, a meta-GGA functional, with spin. DFT starts from a learned potential's guess (PET-MAD or PET-OMat) where that lies near the starting structure, and from the starting structure too where the guess goes far. A few collinear magnetic orders are tried wherever a moment survives, and the relaxation keeps the starting symmetry unless such an order lowers it. All this is at 0 K, for perfectly ordered crystals, without zero-point energy, spin–orbit coupling, a Hubbard U or long-range dispersion forces. VASP gives the energies, forces and stresses, and our own optimiser moves the atoms and the cell, with the stress corrected for the finite cutoff. In our tests, runs on one structure settled in states up to 0.17 eV per atom apart, and volumes were up to 8% too small."}, "notes": ["Thorium has no stable isotope, so this crystal is radioactive."], "structure": {"cell": {"a": 5.677}, "sites": [["Th", "4a", 0, 0, 0], ["S", "4b", 0.5, 0.5, 0.5]], "relaxed_in": "MS2", "starting_structure": "a measured one from the Crystallography Open Database", "before_relaxation": {"space_group": "Fm-3m", "cell": {"a": 5.671}, "sites": [["Th", "4a", 0, 0, 0], ["S", "4b", 0.5, 0.5, 0.5]]}}, "values": {"volume_Å3_per_atom": 22.87, "density_g_per_cm3": 9.59, "formation_energy_eV_per_atom": -1.892, "band_gap_eV": 0.0, "magnetic_order": "none"}, "measured": ["Measured at an unlisted temperature: a = 5.671 Å (Lovell et al., Journal of Nuclear Materials 39, 303, 1971; COD 1538652). The relaxed volume is 0.3% larger."], "notes_on_the_results": {"notes": ["Relaxed ThS: space group Fm-3m, 2 atoms in the primitive cell, 22.87 Å³ per atom, 9.59 g/cm³", "Neighbours: Th has 6 S at 2.84 Å and 12 Th at 4.01 Å [ThS₆ octahedron]. S has 6 Th at 2.84 Å.", "Formation energy: −1.892 eV per atom, from fcc Th (space group Fm-3m) and orthorhombic S₈ (space group Fddd).", "Magnetism: no moments. No lower state came from starting with parallel spins. The first, coarse run had moments, which died in the relaxation.", "Band gap (MS2): none, so it is a metal. The density of states at the Fermi level, averaged over about 0.1 eV, is 0.65 per eV per atom."]}, "run_times": {"this_calculation": ["VASP, MS2 single point, 3 runs (2 atoms, light settings): from 20 s (5×5×5 k-mesh, spin-polarised) to 37 s (1,024 k-points, spin-polarised) on 4 vCPUs, summing to 77 s.", "The learned potential PET-OMat, finite-difference Hessian to precondition DFT's relaxation, 3 runs (2 atoms): 17 to 18 s each on 4 vCPUs (Intel Xeon), summing to 52 s.", "VASP, MS2 relaxation, 3 runs (2 atoms): from 84 s (13×13×13 k-mesh, 3 steps) to 2.5 min (1,024 k-points, spin-polarised, 4 steps) on 4 vCPUs (AMD EPYC), summing to 5.5 min.", "VASP, MS2 single point with band energies (2 atoms, 1,024 k-points, bands at 96 k-points): 50 s on 4 vCPUs (AMD EPYC).", "Together these used 34 vCPU-minutes."]}}